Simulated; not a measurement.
{"formula": "Ti2VIr", "space_group": "Fm-3m", "property": "magnetic ground state among collinear orders", "method": {"name": "r²SCAN", "program": "dft", "known_error": "On metals of V to Ni other than oxides and halides in our tests, it told rightly whether a magnet has a net moment or is an antiferromagnet in 82 of 96, made strong magnets' net moments 14% too large on average, and gave moments to 13 of 22 that have no magnetic order. Its competing phases and elements may have used any of our builds. Put on one zero, their energies agreed within 0.13 meV per atom in nine of ten, but about one magnetic run in fifty ended in another state."}, "notes": ["The moments are spins alone, and a site's is that within a sphere whose radius is about 0.4 of its atom's shortest bond.", "The values with spin–orbit coupling rest on a further run, with no atom moved and the spins started along c. All the others leave it out.", "Moments that are too large can reverse the polarisation's sign, as they do in iron.", "In our tests r²SCAN made most magnetic metals' net moments too large, a few by over half. A weak moment can be several times too large, and even a large one may not be real."], "caution": "Some of these results are doubtful; see the notes after them.", "values": {"magnetic_order": "ferromagnetic", "kind_of_order_is_decided_in_this_method": true, "net_moment_μB_per_formula_unit": 1.89, "magnetisation_T": 0.37, "site_moments_μB": {"Ti": -0.11, "V": 1.83, "Ir": 0.05}, "spin_polarisation_at_fermi_level_percent": -83, "with_spin_orbit": {"sizes_of_spin_moments_μB": {"V": 1.82}, "net_spin_moment_μB_per_formula_unit": 1.88}, "without_it_on_the_same_k_points": {"sizes_of_spin_moments_μB": {"V": 1.83}, "net_spin_moment_μB_per_formula_unit": 1.9}, "list_of_orders": [{"order": "parallel spins", "energy_meV_per_magnetic_atom": 0}, {"order": "spins opposed in 1/4 of the V–V pairs at 4.39 Å and half at 6.21 Å", "energy_meV_per_magnetic_atom": 46}, {"order": "spins opposed in half of the V–V pairs at 4.39 Å and all at 6.21 Å", "energy_meV_per_magnetic_atom": 78}, {"order": "spins opposed in 2/3 of the V–V pairs at 4.39 Å and 1/3 at 6.21 Å", "energy_meV_per_magnetic_atom": 86}]}, "structure": {"cell": {"a": 6.213}, "sites": [["Ti", "8c", 0.25, 0.25, 0.25], ["V", "4a", 0, 0, 0], ["Ir", "4b", 0.5, 0.5, 0.5]], "relaxed_in": "r²SCAN", "starting_structure": "a calculated one from the Materials Project"}, "ground_state": {"method": "r²SCAN", "program": "dft", "energy_above_hull_meV_per_atom": 0}, "notes_on_the_results": {"notes": ["By their coarse meshes of k-points, the list's energies can be several meV off.", "The polarisation is averaged over about 0.1 eV, and is negative since it favours the minority spin.", "This is the lowest state found from six collinear starts. The list's distances and energies, per V, are from rougher runs with fewer k-points, on the structure relaxed from parallel spins. With the two compared states relaxed and with the full k-points, the best other state of short period (spins opposed in half of the pairs at 4.39 Å and all at 6.21 Å) lies 75 meV per V higher. An order that turns over less often, as with two layers up and two down, or unevenly, as with one spin in four, lies closer to parallel spins, at +42 meV per V with the full k-points, but isn't counted as the best other state. The list leaves out further states, from +102 up."]}}